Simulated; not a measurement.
{"formula": "CaSiN2", "space_group": "Pbca", "property": "an insulator's quasiparticle gap, with spin–orbit coupling", "method": {"name": "G₀W₀ with spin–orbit coupling, starting from the crystal as relaxed in r²SCAN", "program": "dft", "run_in": "G₀W₀ from r²SCAN", "as_run": ["G₀W₀ from r²SCAN, by the DFT code, on the structure that r²SCAN relaxed in the DFT code, with the screening's full dependence on frequency and without phonons."], "in_general": "One step of many-body perturbation theory corrects the band edges, usually r²SCAN's. With elements beyond Ni, each then moves as spin–orbit coupling moves it in r²SCAN. Excitons and phonons are left out. On 23 heavy-atom crystals it missed measured gaps by 0.2 eV on average and 0.9 at worst, mostly too wide. Beyond those, CsF's was 0.8 too narrow. Copper's filled d levels make gaps about 1 eV too narrow, probably partly because our basis is incomplete. The DFT code calculates the quasiparticle levels, and r²SCAN's with and without the coupling. Our own scripts extrapolate the first in plane waves and k-points, interpolate them onto the crystal's denser bands, and add the coupling's effect.", "caveats": ["Those differ slightly, which adds to the error of any difference between the runs, and can by itself fail a check.", "No parameter was fitted to measurement, but r²SCAN is G₀W₀'s usual start here because it came nearest to measured gaps in tests, which may have included this crystal."]}, "notes": ["G₀W₀ from r²SCAN, by the DFT code, on the structure that r²SCAN relaxed in the DFT code, with the screening's full dependence on frequency and without phonons."], "caution": "Some of these results are doubtful; see the notes after them.", "values": {"band_gap_by_G₀W₀_in_eV": 5.35, "least_direct_gap_by_G₀W₀_in_eV": 5.37, "excess_of_the_least_direct_gap_over_the_band_gap_by_G₀W₀_in_eV": 0.02}, "structure": {"cell": {"a": 5.121, "b": 10.196, "c": 14.788}, "sites": [["Ca", "8c", 0.1521, 0.2257, 0.1875], ["Ca", "8c", 0.241, 0.509, 0.5651], ["Si", "8c", 0.1837, 0.23, 0.4373], ["Si", "8c", 0.2272, 0.5163, 0.812], ["N", "8c", 0.0949, 0.5232, 0.2156], ["N", "8c", 0.1486, 0.7231, 0.0354], ["N", "8c", 0.1953, 0.5732, 0.4091], ["N", "8c", 0.2234, 0.1799, 0.8382]], "relaxed_in": "r²SCAN", "starting_structure": "a measured one from the Crystallography Open Database"}, "notes_on_the_results": {"notes": ["Band gap by G₀W₀: 5.35 eV, indirect, from a point near k = (0.17, 0, 0) to Γ. At their nearest, the two edges' k-points lie 0.20 Å⁻¹ apart. The least direct gap is 5.37 eV, at Γ. Here k is in the reciprocal axes of the conventional cell. No atom is heavy enough for spin–orbit coupling to matter, so it wasn't calculated.", "In r²SCAN, G₀W₀'s two edge states lie 4.02 eV apart. With bare exact exchange in place of r²SCAN's exchange and correlation they would lie 12.2 eV apart, so screening takes back 6.8 eV. The quasiparticles' weights Z are 0.79 at the top and 0.83 at the bottom.", "Convergence: 8 k-points, with the screening and the empty bands cut off at 100 eV, give an unconverged 5.02 eV. Extrapolating the mesh, from 4 and 8 points, changes that by −0.01 eV. Extrapolating the basis, by runs with harder PAW files and cutoffs of up to 260 eV on a coarser mesh, and by a remainder that is fitted to higher cutoffs in small cells, changes it by +0.33 eV. An edge lies between the mesh's points, where the correction is interpolated. The numerical error is about ±0.07 eV, mostly from the basis."], "on_the_method": {"caveats": ["An edge lies between the mesh's points, where the correction is interpolated. The numerical error is about ±0.07 eV, mostly from the basis."], "uncertainty_of_the_calculation": {"band gap": "0.07 eV"}}}, "run_times": {"this_calculation": ["G₀W₀@r²SCAN quasiparticle energies with their ground state, 2 runs (64 atoms, 1,945 bands, 100 eV screening cutoff): 42 s (2 k-points) and 62 s (4 k-points) on 16 vCPUs (AMD EPYC).", "G₀W₀@r²SCAN quasiparticle energies with their ground state (64 atoms, 8 k-points, 1,945 bands, 100 eV screening cutoff): 2.3 min on 60 vCPUs (AMD EPYC).", "G₀W₀@r²SCAN quasiparticle energies with their ground state (64 atoms, 2 k-points, 2,078 bands, 105 eV screening cutoff): 15 min on 16 vCPUs (Intel Xeon).", "G₀W₀@r²SCAN quasiparticle energies with their ground state, 2 runs (64 atoms, 2 k-points): 17 min (3,908 bands, 165 eV screening cutoff) and 1.9 h (7,542 bands, 260 eV screening cutoff) on 60 vCPUs (AMD EPYC).", "r²SCAN single point with band energies (64 atoms, 16 k-points, bands at 2 k-points): 23 s on 16 vCPUs (AMD EPYC).", "Together these used 138 vCPU-hours."]}}